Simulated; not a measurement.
{"formula": "YMn6Co6", "space_group": "Immm", "property": "electric field gradients and quadrupole couplings", "method": {"name": "r²SCAN", "program": "dft", "known_error": "In our tests on 74 crystals, none a known magnet or with a U, 83 quadrupole couplings lay typically 10% from the measured ones, but small ones can be far off, and in four salts with nearly degenerate d orbitals Fe's Mössbauer splittings were mostly 1.6 to 3 times too large."}, "notes": ["The gradients are for atoms at rest. Vzz is the tensor's principal value of largest size. A coupling is the size of eQVzz/h, for the isotope's tabulated quadrupole moment Q (Stone, IAEA, INDC(NDS)-0833, 2021). A site's number counts its element's sites in the structure's order.", "The gradients are those of the magnetic state, whose order, uneven filling of the orbitals or slight distortion can give a site a gradient or an asymmetry that the structure's symmetry forbids. Where it makes a site's atoms differ, the largest is given. An NQR line leaves out the hyperfine field of that order, which would split it.", "The remaining notes are on the crystal's structure and ground state.", "r²SCAN puts the magnetic metals Cr, Fe and Co too low in energy beside many of their compounds, so one that has been made can seem unstable, most of all where that element is among its competing phases.", "r²SCAN can give a metal moments that are too large, or that the real one lacks, and can choose the wrong order.", "r²SCAN's large moments on Mn made several metals' volumes over 5% too large in our tests."], "caution": "Some of these results are doubtful; see the notes after them.", "structure": {"cell": {"a": 4.753, "b": 8.742, "c": 8.446}, "sites": [["Y", "2a", 0, 0, 0], ["Mn", "4g", 0, 0.3483, 0], ["Mn", "4i", 0, 0, 0.3493], ["Mn", "4j", 0.5, 0, 0.222], ["Co", "4h", 0, 0.2764, 0.5], ["Co", "8k", 0.25, 0.25, 0.25]], "relaxed_in": "r²SCAN", "starting_structure": "a calculated one from the Materials Project"}, "values": {"sites": {"Y": {"Vzz_1e21_V_per_m2": -3.53, "asymmetry": 0.52}, "Mn1": {"Vzz_1e21_V_per_m2": 2.66, "asymmetry": 0.01, "isotope": "55Mn", "quadrupole_coupling_size_MHz": 21.2, "highest_NQR_line_MHz": 6.37}, "Mn2": {"Vzz_1e21_V_per_m2": -4.64, "asymmetry": 0.45, "isotope": "55Mn", "quadrupole_coupling_size_MHz": 37.0, "highest_NQR_line_MHz": 10.7}, "Mn3": {"Vzz_1e21_V_per_m2": -5.09, "asymmetry": 0.13, "isotope": "55Mn", "quadrupole_coupling_size_MHz": 40.6, "highest_NQR_line_MHz": 12.1}, "Co1": {"Vzz_1e21_V_per_m2": 0.97, "asymmetry": 0.43, "Vzz_axis": "along b", "isotope": "59Co", "quadrupole_coupling_size_MHz": 9.84, "highest_NQR_line_MHz": 2.07}, "Co2": {"Vzz_1e21_V_per_m2": 3.88, "asymmetry": 0.51, "Vzz_axis": "at 80° to its shortest bond (to Co)", "isotope": "59Co", "quadrupole_coupling_size_MHz": 39.4, "highest_NQR_line_MHz": 8.22}}}, "ground_state": {"method": "r²SCAN", "program": "dft", "energy_above_hull_meV_per_atom": 119, "magnetic_order": "ferrimagnetic"}, "notes_on_the_results": {"notes": ["By Löwdin's projections, Co1's d orbitals hold 7.80 electrons, and dxy + dx²−y² − (dxz + dyz)/2 − dz² is −0.09, with z along the axis of Vzz; Co2's d orbitals hold 7.85 electrons, and dxy + dx²−y² − (dxz + dyz)/2 − dz² is +0.03, with z along the axis of Vzz. These counts move charge from anions to cations, so they compare only between sites with like neighbours, and to about 0.03 electron. A positive imbalance makes Vzz more positive, but uneven p orbitals, which aren't counted, often outweigh it.", "At Y, Mn1, Mn2 and Mn3, a coarser mesh of k-points may change the gradient by up to a quarter, or by 0.04 × 10²¹ V/m² where it is small."]}, "run_times": {"this_property": ["r²SCAN single point with electric field gradients, 2 runs (13 atoms, spin-polarised): 53 s (540 k-points) and 1.7 min (1,215 k-points) on 16 vCPUs (AMD EPYC).", "r²SCAN single point (13 atoms, 540 k-points, spin-polarised): 81 s on 16 vCPUs (Intel Xeon).", "Together these used 62 vCPU-minutes."]}}